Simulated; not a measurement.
{"title": "Infrared bands before and after a step. AsH₃(g) → AsH₂* + H*, at the two atoms of one dimer (bare Si and bare Si) on Si₀.₅Ge₀.₅(001)-2×1", "sort": "dissociative adsorption", "process": "epitaxy on Si₀.₅Ge₀.₅ from the vapour, or its doping, pretreatment or contamination", "equation": "AsH₃(g) → AsH₂* + H*", "surface": "Si₀.₅Ge₀.₅(001)-2×1: rows of dimers, eight to a cell. It is clean. The site is the two atoms of one dimer (Si and Si), which are bare. In the equation, * marks a group on the surface.", "molecules": ["arsine"], "series": [{"series": "dissociative adsorption, as the crystal changes (reaction: AsH₃(g) → AsH₂* + H*; face: (001)-2×1; cover of the other sites: none; site: the two atoms of one dimer)", "what_changes": "the crystal", "here": "Si₀.₅Ge₀.₅, at the two atoms of one dimer (bare Si and bare Si)"}, {"series": "dissociative adsorption, as the strain changes (reaction: AsH₃(g) → AsH₂* + H*; crystal: Si₀.₅Ge₀.₅; face: (001)-2×1; cover of the other sites: none; at the two atoms of one dimer (bare Si and bare Si))", "what_changes": "the strain", "here": "none"}, {"series": "dissociative adsorption, as the reaction changes (crystal: Si₀.₅Ge₀.₅; face: (001)-2×1; cover of the other sites: none; at the two atoms of one dimer (bare Si and bare Si))", "what_changes": "the reaction", "here": "AsH₃(g) → AsH₂* + H*"}], "method": {"structures": "The slab has 7 atomic layers, and was built at the weighted mean of the r²SCAN+rVV10 lattice constants of Si and Ge. Its atoms are in one fixed random arrangement, apart from the site's, and other arrangements would give other values. Its lowest two layers are held, as is the underside's ending of H. The top's reconstruction and cover were chosen, and weren't tested against others. A learned potential (or in a few steps a rule) proposed the step's product, and r²SCAN+rVV10 in our DFT code relaxed it and the surface before the step. Lower forms may exist. The periodic cell is 15.69 by 15.69 Å at 90°, with about 10 Å of vacuum along z. For this record each method relaxed all but the 64 held atoms again, in that same cell, by our quasi-Newton optimiser on VASP's forces, to 0.015 eV/Å unless a doubt says otherwise.", "dft": "Plane-wave PAW DFT in VASP 6.6.1, with a cutoff of 520 eV, the single k-point (0.25, 0.25), Gaussian smearing of 0.02 eV, a dipole correction, and no spin unless a note says so. The slab's Ge has no semicore shells, but for some or all of the atoms that move. A value is r²SCAN+rVV10's unless it names another method.", "vibrations": "Each method's force constants are from central differences of its forces, at ±0.03 Å, or ±0.015 Å for an H on C, N, O, F or another H. Only the atoms whose positions are listed move: the added and the reacting groups, some other groups whose bond to H the step stretches, shortens or turns, and some of the atoms that hold them. The others are held in place, and atoms that a translation of the slab relates share their constants.", "bands": "A band gathers nearby modes with one assignment, and gives their summed intensity and their mean wavenumber, weighted by the intensities of r²SCAN+rVV10's modes. Another method's modes, and those with every moving H replaced by D, are matched by overlap, and left out where that is poor. Modes under 300 cm⁻¹ aren't given, nor the slab's own, nor most that are dark because like groups move out of phase. A band's coupling is the kinetic energy that the held neighbours would have as free masses, as a share of its own. It's stated from 4%, where the band is less sure, and the band is left out from 8%, or from 30% for a ligand's own motion. Some that are given still lie among the slab's own phonons, and would mix with them.", "assignments": "Our code makes the assignments, by each bond's share of the potential energy and the bends' kinetic energies. Shares are rough for bends, and for bonds in a ring or a bridge, so a name with a share under half is unsure too. “On” lists a group's bonded neighbours, and a dash says nothing of a bond's order. Symmetric and antisymmetric compare a bridge's bonds to like atoms, and otherwise the like bonds of the atom that is named first. A force constant is the Cartesian one between the bond's two atoms, along the bond, and not a valence one.", "intensities": "An intensity is the usual double-harmonic one, per mole of cells, for only the named directions of the field. The normal one is from the slope of the whole cell's dipole, so it includes the slab's screening, and is that for a field in the vacuum. That slope is found from the forces in fields of ±0.1 V/Å. The in-plane one sums both directions, from PBEsol's Born charges by perturbation theory, with no dipole correction. These are rough on so few k-points, and what their sum misses zero by is taken off the slab's own heavy atoms. ", "anharmonicity": "“With anharmonicity” is an estimate for stretches of H, which takes each bond as a Morse oscillator whose exponent is from DFT's forces at ±0.06 Å, with one exponent for all of a carbon's H. It's rough for hydrogen-bonded groups."}, "known_errors": ["Against 31 measured bands of groups on semiconductors, r²SCAN+rVV10's wavenumbers (with anharmonicity for stretches of H, and otherwise harmonic) are a median 0.6% off, or 12 cm⁻¹, with 12 too high. 30 are within 6%, and the worst is 7% off. Of 23 differences of 20 cm⁻¹ or more between like bands, 23 have the right sign, and their median error is 30%. That passed our marks, which were a median of 2.5%, nine in ten within 6%, four signs in five, and differences to 50%.", "Intensities weren't checked on surfaces. In 21 measured bands of 8 small gases, r²SCAN+rVV10's are a median 18% off, and lie between 0.7 and 1.6 times the measured ones, which are themselves unsure by 10 to 20%.", "On 10 structures, letting one more shell of atoms move moved the bands above 1200 cm⁻¹ by a median of under 0.1% (at most 0.9%), and moved or split the lower ones by a median 0.7% (at most 7.4%). The former's intensities of over 10 km/mol changed by a median of under 1% (at most 87%).", "On 10 structures, a cutoff of 800 eV with finer grids (or on a metal a finer k-mesh and semicore shells) moved the bands above 1200 cm⁻¹ by a median 0.4% (at most 0.9%), and moved or split the lower ones by a median 0.2% (at most 2.1%). The former's intensities of over 10 km/mol changed by a median 3% (at most 25%).", "Wavenumbers are unscaled, and are for this one structure at rest, with its periodic images moving in phase. Overtones, Fermi resonances, line widths, temperature, other conformers and sites, and coupling to groups that are held are all left out."], "after_the_step": {"moving_atoms": "Si₂AsH₃", "modes_given": "8 of 18", "bands": [{"assignment": "Si–H stretch of SiH on Ge and two Si", "at": "Si11", "modes": 1, "harmonic_per_cm": {"r²SCAN+rVV10": 2161, "rev-vdW-DF2": 2080, "PBEsol": 2094}, "with_anharmonicity_per_cm": 2081, "harmonic_with_D_per_cm": 1555, "normal_intensity_km_per_mol": {"r²SCAN+rVV10": 14, "rev-vdW-DF2": 14, "PBEsol": 11}, "in_plane_intensity_km_per_mol": {"PBEsol": 13}, "bond_Å": {"r²SCAN+rVV10": 1.491, "rev-vdW-DF2": 1.505, "PBEsol": 1.506}, "force_constant_eV_per_Å2": 16.2}, {"assignment": "antisymmetric As–H stretch of AsH₂ on Si", "at": "As145", "modes": 1, "harmonic_per_cm": {"r²SCAN+rVV10": 2148, "rev-vdW-DF2": 2062, "PBEsol": 2079}, "with_anharmonicity_per_cm": 2068, "harmonic_with_D_per_cm": 1529, "normal_intensity_km_per_mol": {"r²SCAN+rVV10": 4.4, "rev-vdW-DF2": 5.1, "PBEsol": 3.9}, "in_plane_intensity_km_per_mol": {"PBEsol": 64}, "bond_Å": {"r²SCAN+rVV10": 1.525, "rev-vdW-DF2": 1.539, "PBEsol": 1.536}, "force_constant_eV_per_Å2": 16.4}, {"assignment": "symmetric As–H stretch of AsH₂ on Si", "at": "As145", "modes": 1, "harmonic_per_cm": {"r²SCAN+rVV10": 2122, "rev-vdW-DF2": 2029, "PBEsol": 2047}, "with_anharmonicity_per_cm": 2040, "harmonic_with_D_per_cm": 1511, "normal_intensity_km_per_mol": {"r²SCAN+rVV10": 0.0, "rev-vdW-DF2": 0.0, "PBEsol": 0.0}, "in_plane_intensity_km_per_mol": {"PBEsol": 18}, "bond_Å": {"r²SCAN+rVV10": 1.526, "rev-vdW-DF2": 1.542, "PBEsol": 1.538}, "force_constant_eV_per_Å2": 16.3}, {"assignment": "scissor of AsH₂ on Si", "at": "As145", "modes": 1, "harmonic_per_cm": {"r²SCAN+rVV10": 970, "rev-vdW-DF2": 937, "PBEsol": 926}, "harmonic_with_D_per_cm": 690, "normal_intensity_km_per_mol": {"r²SCAN+rVV10": 1.0, "rev-vdW-DF2": 0.8, "PBEsol": 0.8}, "in_plane_intensity_km_per_mol": {"PBEsol": 33}}, {"assignment": "rock of AsH₂ on Si", "at": "As145", "modes": 1, "harmonic_per_cm": {"r²SCAN+rVV10": 631, "rev-vdW-DF2": 606, "PBEsol": 602}, "harmonic_with_D_per_cm": 464, "normal_intensity_km_per_mol": {"r²SCAN+rVV10": 2.4, "rev-vdW-DF2": 2.7, "PBEsol": 2.8}, "in_plane_intensity_km_per_mol": {"PBEsol": 64}}, {"assignment": "bend of SiH on Ge and two Si", "at": "Si11", "modes": 2, "harmonic_per_cm": {"r²SCAN+rVV10": 616, "rev-vdW-DF2": 588, "PBEsol": 582}, "range_per_cm": [609, 622], "harmonic_with_D_per_cm": 462, "normal_intensity_km_per_mol": {"r²SCAN+rVV10": 0.1, "rev-vdW-DF2": 0.0, "PBEsol": 0.1}, "in_plane_intensity_km_per_mol": {"PBEsol": 900}}, {"assignment": "wag of AsH₂ on Si", "at": "As145", "modes": 1, "harmonic_per_cm": {"r²SCAN+rVV10": 591, "rev-vdW-DF2": 571, "PBEsol": 559}, "harmonic_with_D_per_cm": 443, "normal_intensity_km_per_mol": {"r²SCAN+rVV10": 4.0, "rev-vdW-DF2": 3.7, "PBEsol": 3.2}, "in_plane_intensity_km_per_mol": {"PBEsol": 44}}], "agreement": "rev-vdW-DF2's wavenumbers lie a mean 3.9% below r²SCAN+rVV10's, and it agrees on the order of 4 of 4 pairs of bands 20 to 200 cm⁻¹ apart. PBEsol's wavenumbers lie a mean 4.3% below r²SCAN+rVV10's, and it agrees on the order of 4 of 4 pairs of bands 20 to 200 cm⁻¹ apart.", "positions_Å": "Si11 8.72 7.95 13.94; Si12 11.12 7.90 13.92; As145 11.92 8.13 16.15; H146 8.16 8.01 15.32; H147 13.36 8.03 15.67; H148 11.85 6.63 16.39"}, "difference_spectrum": {"about": "r²SCAN+rVV10's harmonic spectrum of the moving groups alone, after the step less before, for a field along the normal, with Gaussian lines 20 cm⁻¹ wide at half height. These are its largest peaks above 1030 cm⁻¹ that come from the bands given, each as the km/mol of one line of the same height. A band that only shifts makes a loss beside a gain, though one of the two can be too low or too weak to be listed. Gases aren't included. Nor are any groups that were held, whose intensities can change by as much or more, as an adsorbate screens or turns them.", "peaks": [{"per_cm": 2159, "gain": 15, "mostly": "Si–H stretch of SiH on Ge and two Si"}]}, "notes": ["No bands were calculated before the step, where the reacting site has only bare atoms."], "run_times": ["r²SCAN+rVV10 relaxation in VASP, after a rough warm-up in PBEsol (148 atoms): 1,298 s on 32 vCPUs (AMD EPYC).", "r²SCAN+rVV10 force constants and dipole derivatives by finite differences in VASP, after a rough warm-up in PBEsol, 2 runs (148 atoms): 8,850 to 9,801 s each on 32 vCPUs (AMD EPYC, Intel Xeon).", "r²SCAN+rVV10 forces in two fields along the normal in VASP, after a rough warm-up in PBEsol (148 atoms): 1,228 s on 32 vCPUs (Intel Xeon).", "rev-vdW-DF2 relaxation in VASP, after a rough warm-up in PBEsol (148 atoms): 1,903 s on 16 vCPUs (AMD EPYC).", "rev-vdW-DF2 force constants and dipole derivatives by finite differences in VASP, after a rough warm-up in PBEsol (148 atoms): 13,701 s on 16 vCPUs (AMD EPYC).", "rev-vdW-DF2 forces in two fields along the normal in VASP, after a rough warm-up in PBEsol (148 atoms): 1,854 s on 16 vCPUs (AMD EPYC).", "PBEsol relaxation in VASP, after a rough warm-up in PBEsol (148 atoms): 986 s on 16 vCPUs (AMD EPYC).", "PBEsol force constants and dipole derivatives by finite differences in VASP, after a rough warm-up in PBEsol (148 atoms): 6,475 s on 16 vCPUs (AMD EPYC).", "PBEsol Born charges by perturbation theory in VASP, after a rough warm-up in PBEsol (148 atoms): 3,241 s on 16 vCPUs (AMD EPYC).", "PBEsol forces in two fields along the normal in VASP, after a rough warm-up in PBEsol (148 atoms): 833 s on 16 vCPUs (AMD EPYC)."]}